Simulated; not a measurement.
{"film": "amorphous Ga₂O₃", "defect": "an oxygen vacancy", "method": "Plane-wave PAW DFT in VASP 6.6.1, with the potentials In_d, Ga_d_GW, Zn, O and H, at 450 eV, in a periodic amorphous cell of about 72 metal atoms, made self-consistent at the one k-point (¼, ¼, ¼). Each run begins with a rough one in PBEsol, which in a charged cell gives a BRMIX warning, as it starts from neutral atoms. Every run is a single point at a structure that r²SCAN relaxed in our DFT code, in a cell that a learned potential had quenched. A defect's structure is a minimum from a search about one site. It needn't be the lowest there, nor its charge the stable one. The cell has one defect for about 100 O, and a uniform background cancels any charge. Its O are matched to the perfect film's by the least movement, which also names any vacant site, and a distance from the defect is from the nearest of that site and its H. r²SCAN and LAK are meta-GGAs, and HSE06 is a screened hybrid. A hyperfine coupling, as ESR or ENDOR sees it, is between the cell's one unpaired electron and a nucleus, with the atoms at rest, scalar relativity and no spin–orbit coupling. It has an isotropic (Fermi contact) part and a dipolar one, and its principal values include both. The core's polarisation is included for O, and left out for the metals. The nuclear g-factors are 5.586 for ¹H, −0.758 for ¹⁷O, 1.231 for ¹¹⁵In, 1.344 for ⁶⁹Ga and 0.350 for ⁶⁷Zn, from PySCF's table. An atom's spin is that within its own sphere, so the atoms' spins add up to less than one, and H's small sphere holds only about 37% of a neutral H atom's. The spread is the share of the atoms over which the spin lies, by the participation ratio of their spins' sizes. The pattern's standard deviation is that in field of all the ESR lines together, resolved splittings included, from the couplings of all the cell's In, Ga and H, taken as those isotopes, over all directions, at a g of 2 and in a much greater field. It isn't one line's width, and where one nucleus gives most of it, ESR may see separate lines. In, Ga and Zn count as bonded to O within 2.65, 2.35 and 2.5 Å, and to H within 2.45, 2.2 and 2.25, and H to O within 1.3.", "film's_making": "The film is modelled by 8 cubic, periodic and stoichiometric cells of 180 atoms, with no surface and no hydrogen of their own. A learned potential cooled each from a melt, at 10 K/ps from 1,900 to 700 K, at no pressure. r²SCAN relaxed the cells to zero pressure, though a cube keeps a shear stress of about 1 GPa, and aged them: it put a vacancy (neutral, and +2) or a proton at each O, or a hydride beside each metal atom, relaxed, undid that and relaxed again, and kept any form that was over 0.04 eV lower with no O–O or metal–metal bond. A wider search can still find lower ones. A sputtered or ALD film isn't made so, and its structure may differ.", "known_errors": "Such a form is almost never the stable one, and many sites have none. Of about 2,100, 99% lay over the mean of the two neighbouring charges in HSE06, and a neutral H atom by 1.7 to 3.2 eV. In eight small radicals in r²SCAN, each element's largest principal values were on average within 3% of those of PySCF with all electrons. In another, whose spin lies in a p orbital of O, r²SCAN's isotropic part there was 50% too large, and HSE06's 4%. At a Zn with spin in its d shell, the core's term that is left out can exceed the isotropic coupling. In six defects' cells in r²SCAN, four k-points moved the largest isotropic coupling by at most 3%, though in three the gap closed, so a larger cell, which wasn't tried, might not hold the electron so. LAK's and HSE06's values are at r²SCAN's structure, and would differ at their own. No second code has repeated a film.", "lab_check": "Against the largest principal values at ten nuclei, of interstitial Zn in ZnSe, H in CaF₂, muonium in MgO and the radicals ZnH, GaO and InO, HSE06's median miss was 5%, with eight within 30%, which passes our bars of 15% and three quarters. r²SCAN's was 5%, and LAK's 6%. But the only Ga and In among them, in GaO and InO, were 46 and 68% too small in HSE06, 30 and 44% in r²SCAN, and 10 and 12% in LAK. We found no measured coupling of a vacancy, or in a film.", "series": "Hyperfine couplings: oxygen vacancies in amorphous Ga₂O₃", "cell": {"name": "cell 4, site 168", "atoms_with_no_defect": "Ga72 O108", "side_Å": 12.82, "film's_density_g/cm³": 5.26}, "charge": "+1", "metals_about_the_vacant_site_in_the_perfect_film": "Ga3", "atoms_within_4_Å_of_the_defect_or_described_below,_by_their_numbers_in_this_cell,_xyz_in_Å": "the vacant site: 0.00 0.00 0.00; Ga 33: -1.70 -0.02 0.82; Ga 68: 1.62 0.73 1.43; O 101: 1.77 1.58 -0.22; O 162: 1.47 -1.13 1.67; Ga 37: 1.10 -1.44 -2.26; O 175: 2.60 -0.85 -1.19; O 172: -2.83 0.27 -0.90; O 86: 0.83 -2.75 -0.86; O 97: -2.57 -1.68 0.67; Ga 35: 1.14 -2.81 1.01; O 169: -1.22 -1.14 2.79; O 103: 0.71 0.94 3.04; O 146: -0.64 -1.58 -2.90; O 90: -2.51 1.15 2.14; Ga 11: 3.12 0.94 -1.35; Ga 27: -2.20 -0.57 -2.76; Ga 5: 0.60 -1.01 3.39; O 113: 0.55 3.20 1.63; O 168: -1.41 1.11 -3.16; O 115: 1.46 -0.05 -3.42; O 73: -2.45 2.87 -0.01; Ga 36: 1.65 3.45 0.20; Ga 1: -4.10 -1.27 -0.45; Ga 58: -2.49 -0.07 3.71", "electrons": "one more than O²⁻, OH⁻, H⁻ and H₂ need", "spin's_spread": {"r²SCAN": 0.017, "LAK": 0.019, "HSE06": 0.016}, "atom_with_the_most_spin_in_its_sphere": {"r²SCAN": "Ga 33", "LAK": "Ga 33", "HSE06": "Ga 33"}, "nuclei,_which_are_any_H_and_the_atoms_with_the_most_spin_or_contact_density": [{"nucleus": "⁶⁹Ga of atom 33", "neighbours": "O at 1.88, 1.94, 2.08 and 2.31 Å; nearest metal Ga at 2.99 Å", "from_the_defect_Å": 1.89, "in_the_perfect_film": "O at 1.82, 1.83, 1.88 and 2.00 Å; nearest metal Ga at 2.93 Å", "moved_from_there_Å": 0.22, "spin_in_s,_p_and_d": {"r²SCAN": "0.206 0.127 0.000", "LAK": "0.207 0.121 -0.002", "HSE06": "0.214 0.127 0.003"}, "isotropic_coupling_MHz": {"r²SCAN": 4044, "LAK": 4160, "HSE06": 4163}, "principal_values_MHz": {"r²SCAN": [3967, 3969, 4197], "LAK": [4079, 4081, 4319], "HSE06": [4085, 4086, 4320]}}, {"nucleus": "¹⁷O of atom 172", "neighbours_(and_how_many_O_each_metal_has)": "Ga at 1.83 Å (4 O), Ga at 2.05 Å (6 O), Ga at 2.08 Å (4 O), Ga at 2.14 Å (5 O)", "from_the_defect_Å": 2.99, "in_the_perfect_film": "Ga at 1.85 Å (4 O), Ga at 2.00 Å (4 O), Ga at 2.07 Å (6 O), Ga at 2.10 Å (5 O)", "moved_from_there_Å": 0.03, "spin_in_s,_p_and_d": {"r²SCAN": "0.007 0.043 0.000", "LAK": "0.007 0.048 0.000", "HSE06": "0.007 0.041 0.000"}, "isotropic_coupling_MHz": {"r²SCAN": -60.4, "LAK": -62.1, "HSE06": -58.5}, "principal_values_MHz": {"r²SCAN": [-51.6, -51.7, -77.8], "LAK": [-52.9, -53.2, -80.1], "HSE06": [-50.1, -50.1, -75.4]}}, {"nucleus": "¹⁷O of atom 90", "neighbours_(and_how_many_O_each_metal_has)": "Ga at 1.85 Å (4 O), Ga at 1.94 Å (4 O), Ga at 1.98 Å (5 O)", "from_the_defect_Å": 3.49, "in_the_perfect_film": "Ga at 1.83 Å (4 O), Ga at 1.88 Å (4 O), Ga at 2.01 Å (5 O)", "moved_from_there_Å": 0.37, "spin_in_s,_p_and_d": {"r²SCAN": "0.005 0.045 0.000", "LAK": "0.005 0.047 0.000", "HSE06": "0.006 0.045 0.000"}, "isotropic_coupling_MHz": {"r²SCAN": -49.2, "LAK": -49.5, "HSE06": -49.3}, "principal_values_MHz": {"r²SCAN": [-39.7, -39.9, -67.9], "LAK": [-40.1, -40.4, -68.0], "HSE06": [-39.7, -40.0, -68.2]}}, {"nucleus": "⁶⁹Ga of atom 68", "neighbours": "O at 1.86, 1.86, 1.88 and 1.92 Å; nearest metal Ga at 2.81 Å", "from_the_defect_Å": 2.28, "in_the_perfect_film": "O at 1.90, 1.93, 1.94, 2.01 and 2.11 Å; nearest metal Ga at 2.85 Å", "moved_from_there_Å": 0.29, "spin_in_s,_p_and_d": {"r²SCAN": "0.001 0.001 0.003", "LAK": "0.000 0.000 0.003", "HSE06": "0.001 0.002 0.003"}, "isotropic_coupling_MHz": {"r²SCAN": 26.7, "LAK": 11.1, "HSE06": 18.0}, "principal_values_MHz": {"r²SCAN": [22.9, 24.4, 32.9], "LAK": [7.3, 9.0, 16.9], "HSE06": [13.8, 15.3, 24.8]}}, {"nucleus": "⁶⁹Ga of atom 1", "neighbours": "O at 1.90, 1.93, 1.94, 1.94, 2.05 and 2.16 Å; nearest metal Ga at 2.99 Å", "from_the_defect_Å": 4.32, "in_the_perfect_film": "O at 1.90, 1.90, 1.91, 1.99, 2.07 and 2.14 Å; nearest metal Ga at 2.93 Å", "moved_from_there_Å": 0.05, "spin_in_s,_p_and_d": {"r²SCAN": "0.001 0.000 0.001", "LAK": "0.001 -0.001 0.001", "HSE06": "0.001 0.000 0.001"}, "isotropic_coupling_MHz": {"r²SCAN": 28.8, "LAK": 24.2, "HSE06": 23.4}, "principal_values_MHz": {"r²SCAN": [28.3, 28.5, 29.4], "LAK": [23.8, 24.1, 24.8], "HSE06": [23.0, 23.1, 24.2]}}, {"nucleus": "⁶⁹Ga of atom 58", "neighbours": "O at 1.90, 1.94, 1.95, 1.97 and 1.98 Å; nearest metal Ga at 2.76 Å", "from_the_defect_Å": 4.47, "in_the_perfect_film": "O at 1.90, 1.94, 1.98, 1.99 and 2.01 Å; nearest metal Ga at 2.81 Å", "moved_from_there_Å": 0.12, "spin_in_s,_p_and_d": {"r²SCAN": "0.001 -0.001 0.000", "LAK": "0.001 -0.001 0.000", "HSE06": "0.001 -0.001 0.000"}, "isotropic_coupling_MHz": {"r²SCAN": 24.8, "LAK": 17.5, "HSE06": 20.1}, "principal_values_MHz": {"r²SCAN": [24.3, 24.6, 25.7], "LAK": [17.0, 17.4, 18.3], "HSE06": [19.5, 19.8, 20.9]}}], "ESR_pattern's_standard_deviation_mT": {"whole": {"r²SCAN": 161.6, "LAK": 166.2, "HSE06": 166.4}, "without_the_nucleus_that_adds_most": {"r²SCAN": 2.5, "LAK": 1.8, "HSE06": 1.9}}, "run_times": ["r²SCAN single point with spin, and hyperfine couplings, in VASP (179 atoms): 1,288 s on 16 vCPUs (Intel Xeon).", "LAK single point with spin, and hyperfine couplings, in VASP (179 atoms): 1,910 s on 16 vCPUs (Intel Xeon).", "HSE06 single point with spin, and hyperfine couplings, in VASP (179 atoms): 4,189 s on 32 vCPUs (AMD EPYC)."]}